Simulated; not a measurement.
{"formula": "BiAlO3", "space_group": "C2/c", "property": "refractive index and optical absorption", "method": {"name": "r²SCAN by independent particles, moved to HSE06's gap, without excitons, local fields, phonons or spin–orbit coupling", "program": "dft", "known_error": "In our tests on 54 crystals with direct gaps over 1.2 eV, it missed the refractive index measured below the gap by 3% on average, while Abbe numbers were about a quarter too high, and absorption near the edge was often only half the measured."}, "notes": ["If p, d or f levels of Bi form a band edge, spin–orbit coupling mixes them, which can shrink the spread between polarisations.", "The onsets share the error of HSE06's gap. In our tests on 56 compounds of Tl, Pb or Bi, HSE06 without spin–orbit coupling missed the measured gap by 0.5 eV on average, and was usually too wide.", "Coordinates of k are in the reciprocal axes of the conventional cell.", "The remaining notes are on the crystal's structure and ground state.", "With spin–orbit coupling a gap in r²SCAN is usually too narrow, so it needn't be nearer the real one than the gap without."], "caution": "Some of these results are doubtful; see the notes after them.", "values": {"refractive_index_at_long_wavelengths": 2.33, "electronic_permittivity": 5.42, "refractive_index_at_589_nm": 2.41, "refractive_index_at_589_nm_by_polarisation": {"along b": 2.39, "along c": 2.42, "perpendicular to the bc plane": 2.43}, "birefringence_at_long_wavelengths": 0.036, "birefringence_at_589_nm": 0.045, "abbe_number": 21, "onset_of_direct_absorption_at_1_per_μm_eV": 3.51, "onset_above_band_gap_eV": 0.08, "onset_of_direct_absorption_at_10_per_μm_eV": 4.51, "direct_absorption_at_589_nm_per_μm": 0, "efficiency_of_an_ideal_solar_cell_0.5_μm_thick_by_direct_absorption_percent": 1.1}, "structure": {"cell": {"a": 9.248, "b": 5.395, "c": 9.315, "beta": 108.83}, "sites": [["Bi", "8f", 0.132, 0.2108, 0.6316], ["Al", "4c", 0.25, 0.25, 0], ["Al", "4e", 0, 0.2484, 0.25], ["O", "8f", 0.096, 0.2114, 0.0964], ["O", "8f", 0.1396, 0.0214, 0.8518], ["O", "8f", 0.1453, 0.478, 0.3658]], "relaxed_in": "r²SCAN", "starting_structure": "a calculated one from the Alexandria database"}, "ground_state": {"method": "r²SCAN", "program": "dft", "energy_above_hull_meV_per_atom": 67, "magnetic_order": "none"}, "notes_on_the_results": {"notes": ["Every transition is moved up by 0.58 eV, which makes the least direct gap 3.48 eV, as in HSE06. The band gap in HSE06 is 3.43 eV, and without phonons nothing is absorbed between the two.", "The transition across r²SCAN's least direct gap, at the zone-boundary point k = (1, 0, 0), is allowed: its Kane energy 2|p|²/m is 3.15 eV, as a mean over polarisations.", "Some polarisation reaches 1 per μm at 3.48 eV, and at 4.32 eV all of them do, a spread of 0.84 eV. The first polarisation lies at 34° from c and the last along b, 90° apart.", "Up to 10 eV, the mean ε₂, smoothed by 0.1 eV, has a peak of 9.7 at 6.6 eV.", "Spin–orbit coupling, which is left out, narrows the least direct gap by 0.41 eV, and may move the onsets by as much. A solar cell's efficiency could be far from this one.", "The remaining notes are on the crystal's structure and ground state.", "Another structure of this formula, one built by analogy with a form of BiGaO₃, in space group Pcca, lies 21 meV per atom below the crystal.", "Another structure of this formula, a measured one (COD 4002369) in space group R3c, lies 14 meV per atom below the crystal.", "Without spin–orbit coupling, a wide gap in r²SCAN of an oxide of Bi is typically within about 10% of the measured edge of absorption."]}, "run_times": {"this_property": ["HSE06 single point with band energies (20 atoms, 50 k-points, bands at 5 k-points): 24 s on 16 vCPUs (AMD EPYC).", "r²SCAN single point with independent-particle optics (20 atoms, 81 k-points, 124 bands, k·p interpolation between the k-points): 53 s on 4 vCPUs (AMD EPYC).", "r²SCAN single point with independent-particle optics (20 atoms, 81 k-points, 1 k-point for the optics, 30 empty bands): 19 s on 4 vCPUs (AMD EPYC).", "Together these used 11 vCPU-minutes."]}}